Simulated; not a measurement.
{"formula": "Y2CoMnO6", "space_group": "P2_1/c", "property": "surface energy and band edges", "of": {"face": "(1 1 -3)", "termination": "O, with 3 O at 0.49 Å beneath it as cut"}, "method": {"name": "r²SCAN+U (U = 2.3 eV on Co and 1.7 eV on Mn) on a slab", "program": "dft"}, "notes": ["The cut isn't flat, but goes round some atoms.", "The cut breaks 14.6 Y–O (2.24 to 2.67 Å), 7.3 Co–O (2.04 to 2.09 Å) and 2.4 Mn–O (1.91 Å) bonds per nm², for the two new faces together.", "In the slab, the orbitals that have a U started from the crystal's own filling. The free atoms were slightly shaken. The outer ions' other fillings weren't searched, and one may lie lower.", "The slab is bare and stoichiometric. A learned potential (PET-OMat) chose its cut and starting positions, from which r²SCAN+U relaxed it.", "The remaining notes are on the crystal's structure and ground state.", "In our tests on oxides, the gap in r²SCAN with a U missed measured ones by 0.5 eV on average, and was about as often too wide as too narrow.", "r²SCAN+U can choose the wrong magnetic order, or give one to a crystal that really has none."], "caution": "Some of these results are doubtful; see the notes after them.", "structure": {"cell": {"a": 5.243, "b": 5.578, "c": 9.137, "beta": 124.7}, "sites": [["Y", "4e", 0.2294, 0.0718, 0.749], ["Co", "2a", 0, 0, 0], ["Mn", "2d", 0.5, 0, 0.5], ["O", "4e", 0.1517, 0.186, 0.4481], ["O", "4e", 0.2616, 0.7095, 0.4417], ["O", "4e", 0.3679, 0.0377, 0.2592]], "relaxed_in": "r²SCAN+U (U = 2.3 eV on Co and 1.7 eV on Mn)", "starting_structure": "a calculated one from the Materials Project", "slab": {"atoms": 80, "thickness_A": 10.7, "surface_cell": {"a": 7.66, "b": 10.75, "gamma": 87.6}}}, "values": {"surface_energy_J_per_m2": null, "ionisation_energy_eV": null, "electron_affinity_eV": null}, "ground_state": {"method": "r²SCAN+U", "program": "dft", "energy_above_hull_meV_per_atom": 0, "magnetic_order": "ferromagnetic"}, "notes_on_the_results": {"notes": ["The slab, or the cell that it's set against, may not have kept the crystal's state of spins and orbitals, since the slab has under a quarter of that cell's gap. So its figures are unreliable, and none is given as a value."], "on_the_method": {"known_error": "None applies, since it gives no value."}}, "run_times": {"this_property": ["The learned potential PET-OMat, first guess at the structure, which DFT may not use (20 atoms): 6 s on 4 vCPUs (Intel Xeon).", "The learned potential PET-OMat, screening and relaxations of candidate slabs, 4 runs: from 1.7 min (at most 96 atoms, 1 face) to 4.8 min (at most 96 atoms, 14 faces) on 16 vCPUs (AMD EPYC), summing to 12 min.", "r²SCAN+U relaxation in a fixed cell, 8 runs (spin-polarised): from 20 s (20 atoms, 60 k-points, 5 steps) to 7.3 min (80 atoms, 6 k-points, cell with vacuum, 6 steps) on 16 vCPUs, summing to 18 min.", "r²SCAN+U single point, 3 runs (20 atoms, spin-polarised): from 18 s (54 k-points) to 47 s (60 k-points) on 4 vCPUs, summing to 87 s.", "r²SCAN+U single point, 7 runs (spin-polarised): from 21 s (40 atoms, 12 k-points, cell with vacuum) to 75 s (80 atoms, 12 k-points, cell with vacuum) on 16 vCPUs, summing to 5.5 min.", "r²SCAN+U single point with band energies (60 atoms, 12 k-points, bands at 29 k-points, spin-polarised, cell with vacuum): 90 s on 16 vCPUs (AMD EPYC).", "r²SCAN+U single point with band energies (20 atoms, 36 k-points, bands at 1 k-point, spin-polarised): 32 s on 4 vCPUs (Intel Xeon).", "HSE06 single point with band energies (20 atoms, 36 k-points, bands at 5 k-points, spin-polarised): 65 s on 16 vCPUs (Intel Xeon).", "HSE06 single point (40 atoms, 6 k-points, spin-polarised, cell with vacuum): 1.9 h on 16 vCPUs (Intel Xeon).", "Together these used 41 vCPU-hours.", "These runs were for 4 cuts of its faces together."]}}